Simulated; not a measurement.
{"formula": "BaOsO3", "space_group": "Pm-3m", "property": "electron–phonon coupling and superconductivity", "method": {"name": "An attempt at harmonic phonons and their coupling to the electrons by linear response in r²SCAN, without spin–orbit coupling, and then at the isotropic Eliashberg equations, with an assumed μ* of 0.13, the conventional value (arXiv:cond-mat/9604124), which we take at the phonons' root mean square energy", "program": "dft", "known_error": "In our tests on 39 superconductors it gave 0.3 to 5.5 times the measured transition temperature, and typically 1.3 times, on 20 its λ was typically 1.5 times the value inferred from experiment, and a few metals that hardly superconduct, or don't, got transitions of up to 12 K."}, "notes": ["The remaining notes are on the crystal's structure and ground state.", "A real form can lie above another if it is made at high pressure or temperature. DFT can also misrank two forms, as r²SCAN puts rutile above anatase, and hcp Co above bcc.", "Without a U, r²SCAN can turn an insulating oxide or halide with moments into a metal.", "The magnetic orders were compared without spin–orbit coupling, which is strong on Os, and can change which is lowest.", "r²SCAN can give a metal moments that are too large, or that the real one lacks, and can choose the wrong order."], "caution": "Some of these results are doubtful; see the notes after them.", "values": {"electron_phonon_coupling_lambda": null, "superconducting_temperature_K": null}, "structure": {"cell": {"a": 4.027}, "sites": [["Ba", "1a", 0, 0, 0], ["Os", "1b", 0.5, 0.5, 0.5], ["O", "3c", 0, 0.5, 0.5]], "relaxed_in": "r²SCAN", "starting_structure": "a calculated one from the Materials Project"}, "measured": ["The measured Sommerfeld coefficient is 16.8 mJ/K² per mole of formula units, from the heat capacity, on a polycrystal (quoted by Jung and Lee, arXiv:1405.4591, 2014).", "A measured coefficient includes the enhancement of the electrons' mass by phonons and by spin fluctuations."], "ground_state": {"method": "r²SCAN", "program": "dft", "energy_above_hull_meV_per_atom": 96, "magnetic_order": "antiferromagnetic"}, "notes_on_the_results": {"notes": ["No value is given. The ground state has moments, which a run in PBEsol didn't keep, and this calculation is of the crystal without them.", "The run for the linear response has 5.8 times as many states at the Fermi level as the ground state's, so its coupling could be that of another state. Relaxed again, its volume is 1.0% smaller. The run's numbers follow all the same. They may be far off.", "The DFT code relaxed the crystal again in r²SCAN, where its volume is 1.0% smaller. Linear response gave its harmonic phonons and their coupling to the electrons, on a mesh that stands for a supercell 12 Å wide. The electrons' smearing of 0.4 eV, with which the phonons were calculated, can hide a weak charge-density wave. For the sums over the Fermi surface, the phonons and their coupling were interpolated onto a much denser mesh.", "Coupling: λ = 0.47, with 1.18 states per eV per atom at r²SCAN's Fermi level. The density of states is averaged over much less than 0.1 eV, and a mean over that range differs from it. The phonons that couple have a logarithmic mean of 23.5 meV and a root mean square of 42.0 meV, so λ⟨ω²⟩ = 824 meV². That product goes inversely as the mass of the atoms that move, so it weighs light atoms most, and compares the strength of scattering only between crystals of like masses. The highest phonon is 87.1 meV.", "Phonons under 28.5 meV give half of λ. By wavevector, the 35% of the zone that couples most strongly gives half. The three lowest of the 15 branches give 27%. By the atoms that move, Ba gives 0.09, Os gives 0.11 and O gives 0.28.", "Transition: the isotropic Eliashberg equations give 1.0 K with an assumed repulsion of μ* = 0.13 at the phonons' root mean square energy, 1.9 K with 0.10 and 0.45 K with 0.16. McMillan's formula gives 1.4 K, and Allen and Dynes's 1.4 K.", "The anisotropic equations, which let the gap vary over the Fermi surface as it can in a clean crystal, and follow the density of states away from the Fermi level, give 1.8 K. At a quarter of that temperature, the middle 90% of the states at the Fermi level have gaps of 0.20 to 0.34 meV, a spread of 52% of their mean.", "The coupling makes the electrons 1 + λ = 1.47 times as heavy, and with that their heat capacity over the temperature is γ = 20.33 mJ/(mol K²) per formula unit. The bands alone give a plasma energy of E = 4.6 eV and a Fermi speed of v = 0.30 × 10⁶ m/s, in the mean over directions. Without defects, the London penetration depth is then ħc√(1 + λ)/E = 52 nm. Mitrović's fit gives a superconducting gap of Δ = 0.153 meV for the isotropic transition, and so a coherence length of ħv/(πΔ(1 + λ)) = 281 nm.", "With an eighth of the points on the mesh for the Fermi surface, λ comes out within 1%, and the transition within 0.1 K. The density of states on the mesh for the Fermi surface is 3% below the converged one, so λ is probably about as much too low. The figure that is given for the states at the Fermi level is the converged one, and not the mesh's. The phonons' own mesh wasn't refined. The phonons were calculated directly at none of the wavevectors that would double the primitive cell, so an instability there could be missed.", "The Fermi level lies on a narrow peak, where the density of states is 59% above its mean over about 0.2 eV either way. The smeared phonons don't feel that peak, and scattering would wash it out, so λ may be too high. Spin–orbit coupling is left out, which may matter with Os.", "The remaining notes are on the crystal's structure and ground state.", "Another structure of this formula, one built by analogy with a form of BaRuO₃, in space group P6_3/mmc, lies 46 meV per atom below the crystal.", "In its magnetic order, a distortion strains the crystal by up to 1.2%, which is averaged out in the structure that is given.", "Spin–orbit coupling takes the ground state's density of states at the Fermi level from 0.20 to 0.41 per eV per atom.", "By the formula's charges, its Os has four 5d electrons, and in an octahedron spin–orbit coupling usually leaves such an ion with no moment (J = 0). So the real crystal may well have no moments on Os, and no order of them. In our tests K₂OsBr₆ and Ba₂YIrO₆ kept their moments even with the coupling, though both are really non-magnetic (Warzanowski et al., doi:10.1103/PhysRevB.108.125120, 2023; and Hammerath et al., arXiv:1707.06027, 2017)."]}, "run_times": {"this_property": ["r²SCAN single point, 2 runs (5 atoms): 5 s (128 k-points) and 7 s (1,372 k-points) on 4 vCPUs (Intel Xeon).", "r²SCAN relaxation (5 atoms, 9×9×9 k-mesh, 4 steps): 8 s on 4 vCPUs (Intel Xeon).", "r²SCAN DFPT electron–phonon coupling with its ground state, Boltzmann resistivity and Eliashberg equations (5 atoms, 9×9×9 k-mesh, 3×3×3 q-mesh, 24×24×24 fine k- and q-mesh): 4.0 min on 16 vCPUs (Intel Xeon).", "Together these used 66 vCPU-minutes."]}}